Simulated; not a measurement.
{"formula": "W18O49", "space_group": "P2/m", "property": "magnetic order and moments", "units": {"net spin moment": "μB per formula unit", "spin moment of W": "μB"}, "notes": ["An atom's calculated moment is the spin within a sphere whose radius is about 0.4 of its shortest bond. That isn't what is measured: in an ionic crystal it leaves out part of the ion's spin, a tenth in one test. So no difference from a measured moment is worked out.", "The measured volume is a single paper's, mostly at room temperature, and other papers' can differ from it by 1 or 2%.", "A ground state's magnetic order is among collinear orders.", "A ground state's net spin moment is of the spins alone.", "A ground state's spin moment of W is of the spin within an atomic sphere.", "A hybrid's magnetic order is among a few collinear orders from r²SCAN's search.", "The starting structure is a calculated one from the Materials Project, with 67 atoms in the primitive cell.", "This is the oxide that is also written WO₂.₇₂.", "The ground states with a U are in r²SCAN+U (U = 3 eV on W) and PBE+U (U = 6.2 eV on W).", "Each ground state has the lowest of a few collinear magnetic orders, which needn't be the real crystal's.", "A method without structure_from relaxed the crystal itself. Its time sums all of its runs on this crystal, with any search of magnetic orders. A method with structure_from starts from that ground state, whose runs its time leaves out, and so does one with relaxed_again_from, which then relaxes the crystal by its own method. Runs on elements and free atoms, which many crystals share, are mostly left out too. Machines differ, so like runs' times can differ severalfold. K-points are counted before symmetry."], "calculated": {"the local density approximation": [{"method": "LDA", "program": "our DFT code", "values": {"magnetic order": "none", "net spin moment": 0.0, "spin moment of W": 0.0}, "volume_above_measured_percent": -1.7, "vCPU_hours": 5.5, "longest_run": "Our DFT code, LDA single point (67 atoms, 24 k-points, spin-polarised, light settings): 3.2 min on 16 vCPUs (Intel Xeon)"}], "GGAs": [{"method": "BLYP", "program": "our DFT code", "values": {"magnetic order": "none", "net spin moment": 0.0, "spin moment of W": 0.0}, "volume_above_measured_percent": 5.2, "vCPU_hours": 4.9, "longest_run": "Our DFT code, BLYP single point (134 atoms, 12 k-points, spin-polarised, light settings): 2.2 min on 16 vCPUs (Intel Xeon)"}, {"method": "PBE", "program": "VASP 6.6.1", "values": {"magnetic order": "none", "net spin moment": 0.0, "spin moment of W": 0.0}, "volume_above_measured_percent": 2.8}, {"method": "PBE", "program": "our DFT code", "values": {"magnetic order": "none", "net spin moment": 0.0, "spin moment of W": 0.0}, "volume_above_measured_percent": 2.8, "vCPU_hours": 6.6, "longest_run": "Our DFT code, PBE single point (134 atoms, 12 k-points, spin-polarised, light settings): 3.7 min on 16 vCPUs (Intel Xeon)"}, {"method": "PBEsol", "program": "our DFT code", "values": {"magnetic order": "none", "net spin moment": 0.0, "spin moment of W": 0.0}, "volume_above_measured_percent": 0.3, "vCPU_hours": 4.0, "longest_run": "Our DFT code, PBEsol relaxation (67 atoms, 54 k-points, 7 steps): 88 s on 16 vCPUs (Intel Xeon)"}, {"method": "PBEsol", "program": "VASP 6.6.1", "values": {"magnetic order": "none", "net spin moment": 0.0, "spin moment of W": 0.0}, "volume_above_measured_percent": 0.4}, {"method": "revPBE", "program": "our DFT code", "values": {"magnetic order": "none", "net spin moment": 0.0, "spin moment of W": 0.0}, "volume_above_measured_percent": 4.0, "vCPU_hours": 7.4, "longest_run": "Our DFT code, revPBE single point (67 atoms, 24 k-points, spin-polarised, light settings): 2.2 min on 16 vCPUs (Intel Xeon)"}, {"method": "RPBE", "program": "our DFT code", "values": {"magnetic order": "none", "net spin moment": 0.0, "spin moment of W": 0.0}, "volume_above_measured_percent": 4.5, "vCPU_hours": 11, "longest_run": "Our DFT code, RPBE single point (134 atoms, 12 k-points, spin-polarised, light settings): 8.1 min on 16 vCPUs (Intel Xeon)"}], "GGAs with dispersion forces": [{"method": "BEEF-vdW", "program": "VASP 6.6.1", "values": {"magnetic order": "none", "net spin moment": 0.0, "spin moment of W": 0.0}, "volume_above_measured_percent": 3.2}, {"method": "optB86b-vdW", "program": "VASP 6.6.1", "values": {"magnetic order": "none", "net spin moment": 0.0, "spin moment of W": 0.0}, "volume_above_measured_percent": 1.5}, {"method": "optB88-vdW", "program": "VASP 6.6.1", "values": {"magnetic order": "none", "net spin moment": 0.0, "spin moment of W": 0.0}, "volume_above_measured_percent": 2.2}, {"method": "PBE+D3", "program": "our DFT code", "values": {"magnetic order": "none", "net spin moment": 0.0, "spin moment of W": 0.0}, "volume_above_measured_percent": 1.7, "vCPU_hours": 6.1, "longest_run": "Our DFT code, PBE+D3 single point with band energies (67 atoms, 60 k-points, bands at 94 k-points): 5.5 min on 16 vCPUs (Intel Xeon)"}, {"method": "rev-vdW-DF2", "program": "VASP 6.6.1", "values": {"magnetic order": "none", "net spin moment": 0.0, "spin moment of W": 0.0}, "volume_above_measured_percent": 1.7}, {"method": "revPBE+D3", "program": "our DFT code", "values": {"magnetic order": "none", "net spin moment": 0.0, "spin moment of W": 0.0}, "volume_above_measured_percent": 1.9, "vCPU_hours": 12, "longest_run": "Our DFT code, revPBE+D3 single point (134 atoms, 12 k-points, spin-polarised, light settings): 11 min on 16 vCPUs (Intel Xeon)"}, {"method": "rVV10", "program": "VASP 6.6.1", "values": {"magnetic order": "none", "net spin moment": 0.0, "spin moment of W": 0.0}, "volume_above_measured_percent": 4.2}, {"method": "vdW-DF-cx", "program": "VASP 6.6.1", "values": {"magnetic order": "none", "net spin moment": 0.0, "spin moment of W": 0.0}, "volume_above_measured_percent": 0.9}, {"method": "vdW-DF2", "program": "VASP 6.6.1", "values": {"magnetic order": "none", "net spin moment": 0.0, "spin moment of W": 0.0}, "volume_above_measured_percent": 6.9}, {"method": "vdW-DF3-opt2", "program": "VASP 6.6.1", "values": {"magnetic order": "none", "net spin moment": 0.0, "spin moment of W": 0.0}, "volume_above_measured_percent": 1.4}], "meta-GGAs": [{"method": "MS2", "program": "VASP 6.6.1", "values": {"magnetic order": "none", "net spin moment": 0.0, "spin moment of W": 0.0}, "volume_above_measured_percent": 0.2}, {"method": "revTPSS", "program": "VASP 6.6.1", "values": {"magnetic order": "none", "net spin moment": 0.0, "spin moment of W": 0.0}, "volume_above_measured_percent": 1.7}, {"method": "r²SCAN", "program": "our DFT code", "values": {"magnetic order": "none", "net spin moment": 0.0, "spin moment of W": 0.0}, "volume_above_measured_percent": 0.3, "vCPU_hours": 16, "longest_run": "Our DFT code, r²SCAN single point (67 atoms, 24 k-points, spin-polarised, light settings): 9.8 min on 16 vCPUs (Intel Xeon)"}, {"method": "r²SCAN", "program": "VASP 6.6.1", "values": {"magnetic order": "none", "net spin moment": 0.0, "spin moment of W": 0.0}, "volume_above_measured_percent": 0.4}, {"method": "r²SCAN+D3", "program": "our DFT code", "values": {"magnetic order": "none", "net spin moment": 0.0, "spin moment of W": 0.0}, "volume_above_measured_percent": -0.2, "vCPU_hours": 15, "longest_run": "Our DFT code, r²SCAN+D3 single point (67 atoms, 108 k-points, spin-polarised): 9.8 min on 16 vCPUs (Intel Xeon)"}, {"method": "r²SCAN+D4", "program": "our DFT code", "values": {"magnetic order": "none", "net spin moment": 0.0, "spin moment of W": 0.0}, "volume_above_measured_percent": -0.1, "vCPU_hours": 19, "longest_run": "Our DFT code, r²SCAN+D4 single point (67 atoms, 24 k-points, spin-polarised, light settings): 9.4 min on 16 vCPUs (Intel Xeon)"}, {"method": "r²SCAN+rVV10", "program": "our DFT code", "values": {"magnetic order": "none", "net spin moment": 0.0, "spin moment of W": 0.0}, "volume_above_measured_percent": -0.3, "vCPU_hours": 15, "longest_run": "Our DFT code, r²SCAN+rVV10 single point (67 atoms, 24 k-points, spin-polarised, light settings): 5.9 min on 16 vCPUs (Intel Xeon)"}], "functionals with a Hubbard U": [{"method": "PBE+U", "program": "our DFT code", "qualified_as": {"magnetic order": "undecided"}, "values": {"magnetic order": "ferrimagnetic", "net spin moment": 8.0, "spin moment of W": 0.78}, "volume_above_measured_percent": 5.2, "vCPU_hours": 838, "longest_run": "Our DFT code, PBE+U relaxation, unfinished (134 atoms, 24 k-points, spin-polarised): 5.0 h on 32 vCPUs (Intel Xeon)"}, {"method": "r²SCAN+U", "program": "our DFT code", "qualified_as": {"net spin moment": "in its own antiferromagnetic order"}, "values": {"magnetic order": "antiferromagnetic", "net spin moment": 0.0, "spin moment of W": 0.58}, "volume_above_measured_percent": 1.4, "vCPU_hours": 140, "longest_run": "Our DFT code, r²SCAN+U relaxation (67 atoms, 120 k-points, spin-polarised, 20 steps): 60 min on 32 vCPUs (Intel Xeon)"}], "hybrid functionals": [{"method": "HSE06", "program": "our DFT code", "qualified_as": {"magnetic order": "with moments that are too faint to trust"}, "caution": "Some of these results are doubtful; see the notes after them.", "values": {"magnetic order": "ferromagnetic", "net spin moment": 1.0, "spin moment of W": 0.07}, "volume_above_measured_percent": -0.5, "vCPU_hours": 134, "longest_run": "Our DFT code, HSE06 relaxation (67 atoms, 6 k-points, spin-polarised, 9 steps): 81 min on 32 vCPUs (Intel Xeon)", "notes_on_the_results": {"notes": ["A second start, from d or f orbitals that a U had ordered, didn't converge. So a lower state with a gap may have been missed, which can lie 0.1 eV per atom or more below this one."]}}, {"method": "HSE06+D3", "program": "our DFT code", "qualified_as": {"magnetic order": "with moments that are too faint to trust"}, "values": {"magnetic order": "ferrimagnetic", "net spin moment": 0.33, "spin moment of W": 0.08}, "volume_above_measured_percent": -1.6, "vCPU_hours": 97, "longest_run": "Our DFT code, HSE06+D3 relaxation (67 atoms, 6 k-points, spin-polarised, 8 steps): 52 min on 32 vCPUs (AMD EPYC)"}, {"method": "HSEsol", "program": "our DFT code", "qualified_as": {"magnetic order": "with moments that are too faint to trust"}, "values": {"magnetic order": "ferrimagnetic", "net spin moment": 0.33, "spin moment of W": 0.07}, "volume_above_measured_percent": -2.0, "vCPU_hours": 130, "longest_run": "Our DFT code, HSEsol relaxation (67 atoms, 6 k-points, spin-polarised, 8 steps): 47 min on 32 vCPUs (AMD EPYC)"}, {"method": "r²SCAN0", "program": "our DFT code", "qualified_as": {"magnetic order": "with moments that are too faint to trust"}, "values": {"magnetic order": "ferromagnetic", "net spin moment": 1.0, "spin moment of W": 0.09}, "volume_above_measured_percent": -1.7, "vCPU_hours": 138, "longest_run": "Our DFT code, r²SCAN0 relaxation (67 atoms, 6 k-points, spin-polarised, 8 steps): 64 min on 32 vCPUs (AMD EPYC)"}, {"method": "r²SCANh", "program": "our DFT code", "qualified_as": {"magnetic order": "with moments that are too faint to trust"}, "values": {"magnetic order": "ferromagnetic", "net spin moment": 1.0, "spin moment of W": 0.07}, "volume_above_measured_percent": -0.5, "vCPU_hours": 122, "longest_run": "Our DFT code, r²SCANh relaxation (67 atoms, 6 k-points, spin-polarised, 7 steps): 65 min on 32 vCPUs (Intel Xeon)"}]}, "without_a_value": [{"methods": ["AM05 in VASP", "LAK in VASP"], "why": "It gave no result. The electrons did not reach self-consistency."}, {"methods": ["r²SCAN in ABINIT", "SCAN in VASP"], "why": "It gave no result. It was stopped before it finished."}, {"methods": ["r²SCAN-L in VASP"], "why": "Our set-up doesn't run it."}, {"methods": ["OFR2 in VASP"], "why": "Our set-up doesn't run it."}]}